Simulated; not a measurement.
{"formula": "Li2Eu5O8", "space_group": "C2/m", "property": "magnetic ground state among collinear orders", "method": {"name": "r²SCAN", "program": "dft", "known_error": "On compounds whose moments are Eu's in our tests, it told rightly whether a magnet has a net moment or is an antiferromagnet in 40 of 65, gave a net moment to 25 of the 51 antiferromagnets, and gave moments to all 6 that have no magnetic order. Its competing phases and elements may have used one too. Put on one zero, their energies agreed within 0.13 meV per atom in nine of ten, but about one magnetic run in fifty ended in another state."}, "notes": ["The moments are spins alone, and a site's is that within a sphere whose radius is about 0.4 of its atom's shortest bond.", "A label such as Eu1 counts that element's sites, in the structure's order.", "The polarisation is averaged over about 0.1 eV.", "r²SCAN can make the volume of a compound of divalent Eu 5% too small.", "r²SCAN can choose the wrong magnetic order in a metal."], "caution": "Some of these results are doubtful; see the notes after them.", "values": {"magnetic_order": "ferromagnetic", "kind_of_order_is_decided_in_this_method": true, "net_moment_μB_per_formula_unit": 31.0, "magnetisation_T": 1.83, "site_moments_μB": {"Eu1": 6.48, "Eu2": 6.03, "Eu3": 5.97, "O1": -0.08, "O2": -0.07, "O3": -0.08, "O4": -0.08}, "spin_polarisation_at_fermi_level_percent": 100, "whole_band_gap_of_the_insulating_spin_eV": 3.89, "list_of_orders": [{"order": "parallel spins", "energy_meV_per_magnetic_atom": 0}, {"order": "spins opposed in none of the Eu3–Eu3 pairs at 3.60 Å, none of the Eu1–Eu2 pairs at 3.69 Å, all of the Eu2–Eu2 pairs at 3.74 Å, none of the Eu2–Eu3 pairs at 4.69 Å, none of the Eu1–Eu2 pairs at 5.08 Å and none of the Eu1–Eu3 pairs at 5.26 Å", "energy_meV_per_magnetic_atom": 4.2}, {"order": "spins opposed in all of the Eu3–Eu3 pairs at 3.60 Å, none of the Eu1–Eu2 pairs at 3.69 Å, all of the Eu2–Eu2 pairs at 3.74 Å, none of the Eu2–Eu3 pairs at 4.69 Å, none of the Eu1–Eu2 pairs at 5.08 Å and none of the Eu1–Eu3 pairs at 5.26 Å", "energy_meV_per_magnetic_atom": 5.9}]}, "structure": {"cell": {"a": 13.471, "b": 3.493, "c": 9.635, "beta": 119.56}, "sites": [["Li", "4i", 0.3089, 0, 0.7369], ["Eu", "2a", 0, 0, 0], ["Eu", "4i", 0.1098, 0, 0.4351], ["Eu", "4i", 0.3332, 0, 0.1857], ["O", "4i", 0.0809, 0, 0.6573], ["O", "4i", 0.2657, 0, 0.3829], ["O", "4i", 0.319, 0, 0.9353], ["O", "4i", 0.4592, 0, 0.7745]], "relaxed_in": "r²SCAN", "starting_structure": "a calculated one from the Materials Project"}, "ground_state": {"method": "r²SCAN", "program": "dft", "energy_above_hull_meV_per_atom": 14}, "notes_on_the_results": {"notes": ["By their coarse meshes of k-points, the list's energies can be several meV off.", "Its Eu has a moment of about 6 μB, which marks it as trivalent, or nearly so. The real trivalent ion has no moment in its ground state, since its orbital moment, which is left out here, cancels its spin. r²SCAN also puts its one empty majority-spin 4f level at or just above the Fermi level, which closes any real gap or makes it far too narrow.", "The pairs that O bridges at over 140° are Eu–O–Eu at 4.69 to 5.26 Å (149 to 170°).", "This is the lowest state found from 31 collinear starts. The list's distances and energies, per Eu, are from rougher runs with fewer k-points, on the structure relaxed from parallel spins. With the full k-points, and relaxed only where that promised a gain, the best other state lies 4.2 meV per Eu higher. The list leaves out further states, from +6.2 up.", "It is a half-metal, with its gap in the minority spin. r²SCAN puts europium's filled 4f states too high, which often closes a gap, and then makes its magnetic order and spin polarisation unreliable. In that functional the crystal's electrons nearly fill whole bands, so the real one may well be a semiconductor."]}}